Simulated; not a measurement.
{"formula": "LiMn(HPO4)2", "space_group": "P2_12_12", "property": "magnetocrystalline anisotropy and orbital moments", "method": {"name": "r²SCAN with spin–orbit coupling, in the projected form, by second variation, without the spins' canting", "program": "dft", "known_error": "Our tests hardly cover such a crystal, and so don't give its error. r²SCAN has no unique form for spins that can tilt. On 60 random magnets with small cells, in the DFT code but with older PAW data and coarser k-meshes, the spin–orbit part in its multicollinear form, which we trust less, differed from the projected form's by a median of 21%, and had the other sign for 6."}, "notes": ["The anisotropy field is 2K/M, the magnetic hardness is √(K/μ₀M²), and the bound on the energy product is for a coercivity as large as that field.", "None of the insulators with first-row d³ or high-spin d⁵ ions that we set against measurement had a measured anisotropy over 0.3 meV per magnetic atom. Where the calculated one was larger, PBE and r²SCAN have differed by as much as a factor of two or three.", "The anisotropy is for 0 K, and includes the dipolar energy. We haven't tested the orbital moments against measurements.", "The remaining notes are on the crystal's structure and ground state.", "In our tests on oxides, the gap in r²SCAN with a U missed measured ones by 0.5 eV on average, and was about as often too wide as too narrow.", "r²SCAN+U can choose the wrong magnetic order, or give one to a crystal that really has none."], "caution": "Some of these results are doubtful; see the notes after them.", "structure": {"cell": {"a": 6.891, "b": 7.784, "c": 5.245}, "sites": [["Li", "2a", 0, 0, 0.0654], ["Mn", "2b", 0, 0.5, 0.7651], ["H", "4c", 0.0005, 0.2028, 0.4474], ["P", "4c", 0.2175, 0.6444, 0.2674], ["O", "4c", 0.0544, 0.7867, 0.2691], ["O", "4c", 0.0784, 0.2202, 0.7307], ["O", "4c", 0.1921, 0.5359, 0.5073], ["O", "4c", 0.1986, 0.5404, 0.0198]], "relaxed_in": "r²SCAN+U (U = 1.7 eV on Mn)", "starting_structure": "a calculated one from the Materials Project"}, "values": {"anisotropy_constant_MJ_per_m3": 0.64, "anisotropy_energy_meV_per_magnetic_atom": 0.56, "easy_axis": "b", "hard_axis": "c", "direction_is_clear_of_the_known_error": null, "anisotropy_field_T": 4.8, "magnetic_hardness_parameter": 2.7, "bound_on_the_energy_product_kJ_per_m3": 22, "spin_magnetisation_T": 0.33, "orbital_moments_μB": {"spins along b": {"Mn": -0.023}, "spins along a": {"Mn": -0.006}}}, "ground_state": {"method": "r²SCAN+U", "program": "dft", "energy_above_hull_meV_per_atom": 9, "magnetic_order": "ferromagnetic"}, "notes_on_the_results": {"notes": ["These values may be far off, even in sign, since it is an insulator whose Mn has 4 of one spin's d orbitals, and none of the other's, over 80% full.", "Spin–orbit coupling is added to the collinear state by second variation. In r²SCAN the spin moments within atomic spheres are Mn 3.32 μB. This calculation leaves out the U, so its moments and gap differ from the ground state's. Without spin–orbit coupling, and on a rough k-mesh, the gap is about 1.1 eV.", "The easiest direction comes out as b. Spins along a cost 0.56 meV per magnetic atom more, and along c, the hardest, 0.64. The barrier between the first two is K = 0.64 MJ/m³.", "In meV per magnetic atom, the energy along a less that along b is made of +0.56 from spin–orbit coupling in second variation and +0.00 from the dipolar fields between the atoms (without a sample's shape). Half the change in each element's spin–orbit energy is Li +0.00, Mn +0.59, H +0.00, P +0.00, O −0.02. That splits what two elements cause together equally between them, and would add up to the first part if second order were exact.", "Orbital moments are means over a site's atoms, projected on orthogonalised (Löwdin) atomic orbitals, in second variation, and positive where parallel to the atom's spin.", "The dipolar part is summed over the spin density of the run without spin–orbit coupling. It leaves out each atom's field on itself, taking an atom to be all the points that lie nearest to it. With touching spheres as the atoms, it would be +0.02 meV per magnetic atom, in place of +0.00.", "In its projected form, r²SCAN sees the spin density only along the direction that is being tested, so a tilt of the spins away from that direction has no exchange field. Symmetry lets the spins cant when they lie along some of these directions. The projected form leaves out the energy of that canting, which can exceed the whole anisotropy, and reverse its sign. Second variation in the multicollinear form, which includes canting but can also give an ion a false anisotropy, above all one of spin ½, would make the whole energy along a less that along b +0.58 meV per magnetic atom, in place of +0.56.", "The finest k-mesh has 432 points, with a smearing of 0.05 eV. The directions are compared by their free energies at that smearing. The PAW data and the cutoff, of 594 eV, are the defaults of the DFT code.", "The remaining notes are on the crystal's structure and ground state.", "The gap depends on the magnetic order: on the k-points of the final runs in r²SCAN+U, an order with opposed spins at +6.9 meV per Mn has a gap about 0.5 eV wider than the given order's."]}, "run_times": {"this_property": ["r²SCAN single point (28 atoms, 54 k-points, spin-polarised): 52 s on 4 vCPUs (Intel Xeon).", "NumPy and SciPy, dipolar sum over the spin density: 32 s on 4 vCPUs (Intel Xeon).", "r²SCAN single point with force-theorem magnetic anisotropy, continued from the converged state, 2 runs (28 atoms, 54 k-points, 432-point k-mesh for the non-self-consistent bands, spin-polarised): 6.1 to 7.3 min each on 4 vCPUs (Intel Xeon).", "Together these used 59 vCPU-minutes."]}}